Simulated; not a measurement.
{"formula": "YSe", "space_group": "P-6m2", "property": "band gap", "method": {"name": "HSE06, without phonons or spin–orbit coupling", "program": "dft", "known_error": "In our tests HSE06 left no gap in two magnets that are measured to have one of about 1 eV or more."}, "notes": ["The calculation keeps the crystal's symmetry, so it could miss a gap that needs orbitals or charges to order, or atoms to pair.", "The remaining notes are on the crystal's structure and ground state.", "r²SCAN can give a metal moments that are too large, or that the real one lacks, and can choose the wrong order."], "caution": "The crystal's structure or ground state is in some doubt; see the notes after the results.", "values": {"band_gap_eV": 0.0, "sizes_of_the_largest_moments_within_atomic_spheres_μB": {"Y": 0.34}}, "measured": ["Measured on YSe (Fm-3m): band gap 0 eV (a metal, no gap)."], "structure": {"cell": {"a": 3.864, "c": 3.804}, "sites": [["Y", "1a", 0, 0, 0], ["Se", "1d", "1/3", "2/3", 0.5]], "relaxed_in": "r²SCAN", "starting_structure": "a calculated one from the Alexandria database"}, "ground_state": {"method": "r²SCAN", "program": "dft", "energy_above_hull_meV_per_atom": 40, "band_gap_eV": 0.0, "magnetic_order": "ferromagnetic"}, "notes_on_the_results": {"notes": ["Neither spin has a gap at the Fermi level in HSE06.", "The remaining notes are on the crystal's structure and ground state.", "The crystal lies 40 meV per atom above another structure of this formula, one from OQMD in space group P6_3/mmc.", "Another structure of this formula, a measured one (COD 1538958) in space group Fm-3m, lies 38 meV per atom below the crystal."]}, "run_times": {"this_property": ["HSE06 single point with band energies (2 atoms, 7×7×7 k-mesh, bands at 4 k-points, spin-polarised): 14 s on 16 vCPUs (Intel Xeon)."]}}